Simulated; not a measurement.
{"formula": "KCaYBr6", "space_group": "P-31c", "property": "band gap", "method": {"name": "HSE06, without phonons or spin–orbit coupling, but for the values that name the coupling", "program": "dft"}, "notes": ["HSE06's band edges were sought on its k-mesh, at points where the ground state's bands lie at or near their edges, and where its own levels pointed to a narrower gap. So a place that symmetry doesn't fix is usually taken from those bands, and is only rough.", "The change that spin–orbit coupling makes to the gap is from HSE06 made self-consistent with it.", "Coordinates of k are in the reciprocal axes of the conventional cell."], "structure": {"cell": {"a": 7.343, "c": 13.615}, "sites": [["K", "2b", 0, 0, 0], ["Ca", "2c", "1/3", "2/3", 0.25], ["Y", "2d", "2/3", "1/3", 0.25], ["Br", "12i", 0.0088, 0.3718, 0.6312]], "relaxed_in": "r²SCAN+rVV10", "starting_structure": "a calculated one from the Alexandria database"}, "values": {"band_gap_eV": 5.67, "gap_type": "indirect", "valence_top_at": "near k = (0.2, 0, 0)", "conduction_bottom_at": "M", "least_direct_gap_eV": 5.71, "least_direct_gap_at": "M", "band_gap_with_spin_orbit_eV": 5.54, "valence_top_with_spin_orbit_at": "Γ", "least_direct_gap_with_spin_orbit_eV": 5.64}, "ground_state": {"method": "r²SCAN+rVV10", "program": "dft", "energy_above_hull_meV_per_atom": 10, "band_gap_eV": 4.88, "magnetic_order": "none"}, "notes_on_the_results": {"notes": ["At their nearest, the two edges' k-points lie 0.30 Å⁻¹ apart."], "on_the_method": {"known_error": "In our tests on ten ionic halides to which it gave 4 to 6 eV, HSE06 was 1.1 to 2.6 eV narrower than the measured band gap."}}, "run_times": {"this_property": ["HSE06 single point with band energies (18 atoms, 12 k-points, bands at 4 k-points): 45 s on 16 vCPUs (Intel Xeon).", "r²SCAN+SOC single point with band energies (18 atoms, 12 k-points, with a search for the band edges over many further k-points): 32 s on 16 vCPUs (Intel Xeon).", "HSE06+SOC single point with band energies (18 atoms, 12 k-points, bands at 1 k-point): 1.9 min on 32 vCPUs (Intel Xeon).", "r²SCAN single point, 2 runs (18 atoms): 13 s (18 k-points) and 21 s (75 k-points) on 4 vCPUs (Intel Xeon).", "r²SCAN single point with band energies, 2 runs (18 atoms, 18 k-points): 7 s (bands at 30 k-points) and 17 s (bands at 24 k-points) on 16 vCPUs.", "Together these used 89 vCPU-minutes."]}}